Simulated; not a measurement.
{"formula": "K3La(AsO4)2", "space_group": "P2_1", "property": "electronic permittivity and Born charges", "method": {"name": "HSE06 perturbation theory, with the ions held, on the structure from r²SCAN", "program": "dft", "known_error": "In our tests of HSE06 on 19 crystals without moments, the electronic permittivity was typically 2% from the measured one, and at worst 35% too low."}, "notes": ["The indices and the reflectance, at normal incidence, hold well below the gap and above the vibrations, and the polarisability is by Clausius and Mossotti's relation. A single permittivity is a mean over directions, and the single index and the reflectance follow from the mean electronic permittivity. The principal indices are listed lowest first, and the birefringence is their spread.", "Tensors have x along a and y in the plane of a and b, and a Born tensor is that of the atom at its site's listed position, with a row for each direction of the field. An element's sites are numbered in the structure's order.", "The structure's stability wasn't tested in HSE06.", "The remaining notes are on the crystal's structure and ground state.", "The gap in r²SCAN is typically 20 to 30% too narrow, by our tests."], "values": {"electronic_permittivity": 2.78, "refractive_index": 1.67, "principal_refractive_indices": [1.639, 1.68, 1.684], "birefringence": 0.045, "reflectance_below_the_gap": 0.063, "electronic_polarisability_Å3_per_formula_unit": 19.8, "electronic_permittivity_tensor": [[2.69, 0, 0.01], [0, 2.82, 0], [0.01, 0, 2.83]], "born_charges_e": [{"site": "K1", "mean": 1.25, "tensor": [[1.37, 0.03, 0.07], [0.01, 1.17, -0.02], [0.06, -0.02, 1.22]]}, {"site": "K2", "mean": 1.22, "tensor": [[1.37, 0.02, 0.04], [0, 1.16, 0], [0.02, 0, 1.13]]}, {"site": "K3", "mean": 1.19, "tensor": [[1.22, 0, 0.01], [-0.01, 1.16, -0.01], [0.03, 0.01, 1.19]]}, {"site": "La", "mean": 4.16, "tensor": [[3.48, 0.08, 0.07], [-0.07, 4.42, 0.02], [0.19, 0.05, 4.59]]}, {"site": "As1", "mean": 3.47, "tensor": [[3.27, 0.02, 0.02], [-0.03, 3.59, -0.04], [0.09, 0.02, 3.56]]}, {"site": "As2", "mean": 3.07, "tensor": [[2.54, -0.02, -0.05], [0.09, 3.45, 0.01], [-0.25, 0.01, 3.21]]}, {"site": "O1", "mean": -1.62, "tensor": [[-2.23, -0.05, 0.01], [-0.03, -1.29, 0.02], [-0.02, 0.01, -1.34]]}, {"site": "O2", "mean": -1.68, "tensor": [[-1.6, 0, -0.17], [-0.04, -1.28, -0.11], [0.03, -0.07, -2.15]]}, {"site": "O3", "mean": -1.74, "tensor": [[-1.6, -0.02, 0.07], [-0.14, -2.12, -0.47], [0, -0.51, -1.51]]}, {"site": "O4", "mean": -1.78, "tensor": [[-1.39, 0.2, 0.04], [0.29, -2.38, 0.54], [-0.08, 0.58, -1.57]]}, {"site": "O5", "mean": -1.91, "tensor": [[-1.54, 0.01, 0.57], [0.01, -1.33, 0.01], [0.66, -0.02, -2.86]]}, {"site": "O6", "mean": -1.96, "tensor": [[-1.56, -0.51, -0.41], [-0.72, -2.5, -0.79], [-0.45, -0.7, -1.81]]}, {"site": "O7", "mean": -1.98, "tensor": [[-1.59, 0.58, -0.44], [0.75, -2.5, 0.85], [-0.49, 0.76, -1.84]]}, {"site": "O8", "mean": -1.69, "tensor": [[-1.73, 0.15, 0.16], [0.18, -1.54, 0.22], [0.21, 0.22, -1.8]]}]}, "structure": {"cell": {"a": 7.618, "b": 5.882, "c": 9.945, "beta": 91.32}, "sites": [["K", "2a", 0.0089, 0, 0.1926], ["K", "2a", 0.1407, 0.5114, 0.4074], ["K", "2a", 0.3058, 0.9882, 0.917], ["La", "2a", 0.4907, 0.4843, 0.7089], ["As", "2a", 0.2559, 0.4874, 0.0842], ["As", "2a", 0.301, 0.0144, 0.574], ["O", "2a", 0.0385, 0.4735, 0.0995], ["O", "2a", 0.2093, 0.9926, 0.4179], ["O", "2a", 0.2218, 0.2439, 0.6559], ["O", "2a", 0.2616, 0.7776, 0.6645], ["O", "2a", 0.318, 0.4833, 0.9217], ["O", "2a", 0.3336, 0.73, 0.1564], ["O", "2a", 0.3505, 0.2624, 0.1647], ["O", "2a", 0.4831, 0.5701, 0.449]], "relaxed_in": "r²SCAN", "starting_structure": "a calculated one from the Materials Project"}, "ground_state": {"method": "r²SCAN", "program": "dft", "energy_above_hull_meV_per_atom": 0, "magnetic_order": "none"}, "notes_on_the_results": {"notes": ["The field's k-mesh was a little too coarse. So the response is corrected by two thirds of the change that r²SCAN shows from that mesh to a converged one, since HSE06's electronic permittivity changed by about that share in our tests. Uncorrected, its mean is 2.77."]}, "run_times": {"this_property": ["HSE06 single point (28 atoms, 8 k-points): 82 s on 16 vCPUs (AMD EPYC).", "HSE06 DFPT permittivity and Born charges with their ground state (28 atoms, 8 k-points): 17 min on 16 vCPUs (Intel Xeon).", "r²SCAN DFPT permittivity and Born charges with their ground state, 2 runs (28 atoms): 2.5 min (8 k-points) and 7.3 min (24 k-points, 32-point k-mesh for the field's response in a reduced basis) on 16 vCPUs.", "Together these used 7.5 vCPU-hours."]}}